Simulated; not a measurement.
{"formula": "Sr2GaSiP", "space_group": "P2_1/m", "property": "point defect", "of": {"defect": "P on Si's site"}, "method": {"name": "r²SCAN+rVV10 supercell at one k-point, searched from several starting structures in PBEsol, corrected for its size, and set against HSE06's band edges", "program": "VASP 6.6.1, with our DFT code for the band edges and the permittivity, and pydefect 0.10.1 for the correction"}, "notes": ["Charges from +1 to −1 were calculated, in a supercell of 50 atoms whose images lie 10.9 Å apart. There, at one mean-value k-point, away from Γ, VASP relaxed nine defect structures with PBEsol, and then, with r²SCAN+rVV10, the best at each charge that the defect held. A relaxation stops, often at its first step in the second functional, once it is predicted to gain under 4 meV more in the first or 8 meV in the second, and that gain is counted. One that runs out of steps may have up to 50 meV left. The size correction (after Kumagai and Oba) uses a static permittivity of 17 to 26 by axis.", "Only the nearest neighbours are listed, so longer bonds may be left out."], "caution": "Some of these results are doubtful; see the notes after them.", "values": {"host_band_gap_eV": 0.44, "stable_charges": [1, 0], "further_charges_may_be_stable": true, "transition_levels": [{"charges": "+1/0", "above_valence_band_eV": 0.43, "below_conduction_band_eV": 0.01, "kind": "shallow donor"}], "formation_energy_with_fermi_level_at_valence_band_top_eV": {"+1": 0.19, "0": 0.62}, "formation_energy_with_fermi_level_in_mid_gap_eV": 0.41, "growth_for_these_energies": {"favours_the_defect": "most", "chemical_potentials_from_elements_at_0_K_eV": {"P": -1.78, "Si": -0.24}, "in_equilibrium_with": ["the phases into which the crystal would decompose, in its place", "solid Sr₃P₂ from the Materials Project", "solid SrGaSi from the Materials Project", "solid Sr₂Ga₃Si from OQMD", "solid Sr₄SiP₄ from the Materials Project"]}}, "structure": {"cell": {"a": 7.446, "b": 4.199, "c": 9.317, "beta": 107.5}, "sites": [["Sr", "2e", 0.1842, 0.25, 0.4029], ["Sr", "2e", 0.231, 0.25, 0.964], ["Ga", "2e", 0.5024, 0.25, 0.7344], ["Si", "2e", 0.68, 0.25, 0.3004], ["P", "2e", 0.823, 0.25, 0.8232]], "relaxed_in": "r²SCAN+rVV10", "starting_structure": "a calculated one from the Alexandria database"}, "ground_state": {"method": "r²SCAN+rVV10", "program": "our DFT code", "energy_above_hull_meV_per_atom": 102, "magnetic_order": "none"}, "notes_on_the_results": {"notes": ["Aligned by the mean electrostatic potential, HSE06's valence-band top lies 0.21 eV below r²SCAN+rVV10's, and its conduction-band bottom 0.11 eV above r²SCAN+rVV10's, whose gap is 0.12 eV with the supercell's settings. Unless it is said below, a deep level stays put while those edges move, so its depth changes by that edge's shift.", "The level (+1/0) is shallow: no deeper state of its electron was found by a search that began in PBEsol, and a hydrogen-like model with a calculated band mass of 0.42 free-electron masses binds it by roughly 0.013 eV.", "At a charge of +1, it has 2 Ga at 2.47 Å and 4 Sr at 3.41 to 3.46 Å, where Si had 2 Ga at 2.47 Å and 4 Sr at 3.38 to 3.45 Å.", "These energies put the crystal 102 meV per atom above its competing phases of other formulas, so it is taken as level with them, which narrows the chemical potentials' range or fixes them.", "At a charge of −1 the extra electrons spread widely from each of the search's usual starting structures that settled in PBEsol, whose conduction band lies too low. So three distorted starting structures were relaxed again at a k-point where that band lies 0.25 eV higher. None gave a settled structure with those electrons localised in the gap. A DX centre isn't ruled out.", "No growth is in equilibrium with so unstable a crystal. Its own atoms' chemical potentials are on average 0.10 eV higher than those that are used, and one element's may be many times that, which would shift the formation energies, but not the levels.", "The remaining notes are on the crystal's structure and ground state.", "In r²SCAN+rVV10, a gap as narrow as this crystal's is often half the real one, or less."], "on_the_method": {"known_error": "This sort of defect wasn't checked systematically, but donors' levels deeper than 0.1 eV were 0.4 eV from measured ones on average, and anion vacancies' 0.6 eV; formation energies were 0.5 eV off for Schottky and Frenkel pairs, nearly all in halides, and a like calculation of neutral oxygen vacancies was 0.8 eV off."}}, "run_times": {"this_property": ["Our DFT code, r²SCAN single point, 2 runs (10 atoms): 6 s (36 k-points) and 14 s (144 k-points) on 4 vCPUs (AMD EPYC).", "Our DFT code, r²SCAN single point with band energies (10 atoms, 90 k-points, bands at 157 k-points): 9 s on 16 vCPUs (AMD EPYC).", "Our DFT code, r²SCAN single point with band energies, 2 runs (10 atoms): 15 s (90 k-points, bands at 35 k-points) and 36 s (72 k-points, bands at 4 k-points) on 4 vCPUs.", "Our DFT code, HSE06 single point with band energies, 4 runs (10 atoms, 70 k-points): from 1.9 min (bands at 4 k-points) to 9.0 min (bands at 8 k-points) on 16 vCPUs, summing to 18 min.", "Our DFT code, r²SCAN DFPT Γ-point phonons, permittivity and Born charges with their ground state (10 atoms, 144 k-points, further k-points of its own for the field's response): 3.4 min on 16 vCPUs (AMD EPYC).", "pydefect, finite-size charge corrections, 8 runs: 2 s each on 4 vCPUs (AMD EPYC), summing to 16 s.", "Its runs, timed or not, include those on the perfect crystal, and any on an element, but not those behind its hull of competing phases."]}}